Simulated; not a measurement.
{"material": "amorphous SiO₂/largely crystalline HfO₂ with an oxide layer of 75% Be and 25% Ce", "family": "dipole layers between amorphous silica and largely crystalline hafnia", "design": {"dopant": "Be", "codopant": "Ce", "share": 25}, "added_cations_1e14_per_cm2": {"Be": 5.44, "Ce": 1.81}, "method": "Learned potentials made this structure. NEP89 quenched the two films, and PET-MAD relaxed them, and then, with every mass set to 25 u, melted the middle of the stack at 5000 K, held it at 3200 K for 4.5 ps, cooled it to 1400 K in 9 ps and then to 100 K, and relaxed it. r²SCAN at 500 eV (PAW, Γ point, dipole correction) then relaxed it for up to 12 steps, towards 0.12 eV/Å. Atoms tagged 0 stayed where the potentials put them, and those tagged 2 moved as one body. The undoped stacks' and crystalline oxides' values were calculated beforehand in the DFT code, with the same PAW files. A threshold shift is the vacuum step of a blank, which is the same stack with a layer of HfO₂, less this stack's.", "check_against_measurements": "This method missed its check: for six elements, differences between mean shifts were 0.32 V off, where 0.25 was allowed and predicting no change gives 0.44. That supports a large change's direction, and not its size. The other quantities are unchecked. No measured shift was compared for Be. No measured shift was compared for Ce.", "limits": "There is no silicon channel, gate metal or fixed charge, and the layer was put at the interface by hand. The potentials have no explicit long-range electrostatics. PET-MAD's energies favour large dipoles more than r²SCAN's do, so it probably exaggerates differences between layers. The slab's free faces can set its gap. The melt's height is fixed by an assumed volume for each oxide, which the added thickness mostly repeats.", "note": "This is one small glass. Its step scatters from glass to glass by 0.6 to 1.2 V, depending on the layer, so only the mean of many is a prediction. A state's shares are as the DFT code divides it among the atoms, and another division would give other shares.", "zero_of_the_shifts": "The blank only adds HfO₂ to HfO₂, which should shift nothing, yet its vacuum step lies 0.26 ± 0.05 V from that of the stack with no layer, for an unknown cause. So the zero of these shifts is unsure by about that much, and those from the blank were mostly more negative than the measured ones. This layer's mean shift is negative from the blank and positive from the stack with no layer, so the calculation doesn't show which way it moves a threshold.", "threshold_shift_of_all_cells_V": {"mean": -0.1, "standard_error": 0.067, "cells": 124, "mean_from_the_stack_with_no_layer": 0.153}, "r2SCAN": {"vacuum_step_hafnia_less_silica_eV": -0.56, "slab_gap_eV": 0.567, "highest_filled_state_shares": {"Si": 0.0, "O": 0.92, "Hf": 0.05, "Be": 0.02, "Ce": 0.0}, "lowest_empty_state_shares": {"Si": 0.0, "O": 0.03, "Hf": 0.0, "Be": 0.0, "Ce": 0.97}, "threshold_shift_V": -1.372, "largest_force_left_eV_per_angstrom": 0.113, "dopants": {"Be": {"effective_coordination_number": 3.16, "oxygen_bond_angstrom": 1.572, "share_of_its_oxygens_on_Si": 0.31, "share_of_its_oxygens_on_Hf": 0.62}, "Ce": {"effective_coordination_number": 4.88, "oxygen_bond_angstrom": 2.23, "share_of_its_oxygens_on_Si": 0.36, "share_of_its_oxygens_on_Hf": 0.73}}, "Si_O_Si_bridges": 41, "oxygens_on_one_Si": 13, "O_O_bonds": 0}, "structure_from_the_learned_potentials": {"cell_angstrom": [10.5, 10.5, 28.0], "elements": "Si O O O O Si Si O O O Si O Si O O Si Si O Si Si O O O O O O O Si O O Si O O O O O O O Si O Si Si O O Si O Si O O O O Si O O O O Si O O O Si O O Si O O Si O O Si Si Si O Hf Hf O O O O O O O O Hf O Hf O O O O O Hf O Hf O Hf O O O O O Hf Hf O O Hf Hf O O O O O Hf Hf O O O O Hf Hf O O O O Hf Hf O O O O Hf Hf O O Hf Hf O Hf Hf O O O Hf O O O Be O O Be Ce Be O Be O O Be O O O Ce Be", "tags": "000001011011011100101010101100101100001101100101011011011110000110100100221222121111112221212121122121112212111222111122122112111222222112212211111111111111111111", "positions_angstrom": [[2.89, 8.423, 5.72], [7.888, 6.806, 6.068], [8.286, 2.009, 7.046], [9.665, 8.575, 5.572], [4.387, 8.602, 5.144], [9.065, 2.899, 11.461], [6.776, 9.222, 8.601], [4.285, 3.768, 9.608], [10.478, 2.68, 12.201], [8.072, 8.752, 7.737], [1.289, 1.835, 11.783], [10.444, 6.286, 10.33], [1.938, 3.24, 6.787], [7.215, 0.172, 9.192], [5.984, 5.745, 12.394], [9.168, 5.428, 9.841], [1.843, 8.073, 8.261], [3.144, 2.26, 6.307], [7.511, 6.372, 12.231], [1.388, 6.0, 6.262], [5.987, 2.129, 10.515], [4.971, 0.527, 5.555], [8.434, 5.902, 13.445], [1.742, 9.541, 5.362], [9.348, 3.839, 10.156], [8.966, 5.626, 8.256], [7.929, 5.948, 10.713], [7.511, 3.601, 15.856], [0.643, 9.047, 7.72], [0.4, 2.81, 6.483], [1.126, 0.655, 9.222], [2.182, 4.626, 6.024], [4.732, 8.262, 12.147], [7.993, 3.53, 12.479], [7.006, 9.18, 5.309], [5.868, 2.868, 5.999], [1.496, 6.551, 7.793], [10.315, 5.756, 5.964], [1.334, 7.81, 13.673], [6.229, 8.387, 9.868], [8.16, 8.385, 6.143], [7.054, 0.86, 10.624], [8.474, 1.452, 11.039], [10.125, 0.452, 6.092], [8.85, 5.644, 6.633], [2.477, 0.441, 8.571], [0.329, 9.528, 6.182], [1.933, 7.975, 9.863], [4.987, 1.571, 8.058], [2.288, 2.815, 10.936], [2.759, 7.489, 14.513], [9.874, 1.693, 7.064], [0.831, 0.627, 10.782], [6.374, 10.34, 11.669], [2.157, 7.042, 5.284], [7.342, 7.986, 12.223], [6.108, 8.731, 11.482], [1.606, 6.968, 12.28], [0.001, 0.621, 15.172], [5.635, 9.435, 7.474], [4.702, 1.822, 6.466], [6.578, 3.609, 8.36], [3.113, 8.473, 7.337], [1.458, 6.649, 10.716], [1.997, 1.2, 13.033], [1.97, 3.516, 8.372], [2.671, 3.885, 9.787], [10.328, 1.296, 8.548], [8.047, 4.34, 6.169], [5.422, 2.745, 9.094], [7.188, 3.207, 6.891], [5.518, 9.542, 5.861], [3.515, 2.09, 21.028], [0.014, 0.619, 22.421], [1.706, 6.729, 16.325], [7.01, 2.089, 21.032], [5.26, 4.577, 22.798], [5.265, 7.018, 22.849], [5.243, 8.496, 19.305], [5.266, 9.826, 22.794], [8.981, 3.821, 15.113], [5.472, 0.635, 18.739], [6.546, 3.867, 14.563], [3.898, 9.922, 18.506], [3.317, 2.949, 17.066], [0.042, 4.5, 18.594], [0.011, 4.617, 20.841], [0.009, 7.34, 21.036], [0.02, 9.868, 20.837], [8.47, 3.481, 19.165], [1.767, 9.823, 22.792], [5.081, 7.288, 16.969], [3.512, 4.618, 20.842], [3.533, 4.346, 18.533], [0.012, 2.092, 21.035], [7.091, 5.358, 18.825], [5.038, 5.832, 18.453], [3.513, 7.338, 21.038], [8.76, 4.577, 22.796], [9.036, 5.95, 18.597], [7.017, 7.336, 21.029], [1.314, 1.484, 16.676], [4.47, 6.819, 13.541], [1.772, 3.48, 19.247], [1.767, 1.765, 22.844], [3.515, 0.619, 22.419], [3.22, 3.76, 15.246], [8.759, 7.021, 22.856], [2.509, 0.573, 15.272], [5.352, 9.296, 17.011], [5.421, 3.436, 19.163], [3.519, 9.863, 20.837], [7.013, 5.87, 22.425], [8.761, 3.207, 21.323], [7.256, 4.803, 16.906], [1.057, 9.324, 13.452], [0.362, 7.07, 14.746], [4.204, 2.328, 14.03], [7.012, 0.621, 22.424], [8.762, 8.457, 21.32], [10.277, 0.385, 17.496], [1.76, 4.573, 22.797], [8.767, 9.83, 22.789], [7.014, 7.302, 17.747], [6.964, 2.055, 18.564], [1.762, 8.454, 21.32], [8.091, 0.528, 18.72], [7.219, 2.222, 16.597], [0.383, 8.016, 17.27], [5.26, 1.77, 22.851], [5.262, 3.209, 21.323], [5.266, 8.455, 21.322], [1.756, 7.015, 22.85], [7.013, 9.866, 20.84], [0.008, 5.869, 22.426], [6.971, 9.413, 18.466], [0.167, 5.376, 16.618], [1.763, 3.207, 21.321], [3.51, 5.868, 22.428], [1.928, 5.904, 18.483], [8.761, 1.77, 22.85], [7.014, 4.614, 20.842], [0.061, 9.445, 18.729], [2.256, 0.44, 18.121], [5.596, 7.024, 15.067], [8.522, 9.225, 16.463], [9.559, 10.418, 16.171], [3.171, 7.924, 17.431], [1.343, 3.405, 15.126], [8.402, 4.402, 13.747], [8.944, 7.148, 16.563], [10.468, 3.889, 15.863], [8.816, 8.584, 19.203], [1.175, 0.135, 14.253], [1.843, 8.582, 19.322], [0.01, 3.03, 17.23], [3.124, 1.223, 14.068], [2.389, 5.372, 10.33], [3.848, 4.883, 13.54], [3.403, 5.483, 16.326], [5.485, 3.562, 12.758], [2.454, 7.329, 18.715]]}, "structure_after_r2SCAN": {"cell_angstrom": [10.5, 10.5, 28.0], "elements": "Si O O O O Si Si O O O Si O Si O O Si Si O Si Si O O O O O O O Si O O Si O O O O O O O Si O Si Si O O Si O Si O O O O Si O O O O Si O O O Si O O Si O O Si O O Si Si Si O Hf Hf O O O O O O O O Hf O Hf O O O O O Hf O Hf O Hf O O O O O Hf Hf O O Hf Hf O O O O O Hf Hf O O O O Hf Hf O O O O Hf Hf O O O O Hf Hf O O Hf Hf O Hf Hf O O O Hf O O O Be O O Be Ce Be O Be O O Be O O O Ce Be", "tags": "000001011011011100101010101100101100001101100101011011011110000110100100221222121111112221212121122121112212111222111122122112111222222112212211111111111111111111", "positions_angstrom": [[2.89, 8.423, 5.72], [7.888, 6.806, 6.068], [8.286, 2.009, 7.046], [9.665, 8.575, 5.572], [4.387, 8.602, 5.144], [9.141, 2.867, 11.466], [6.776, 9.222, 8.601], [4.303, 3.767, 9.589], [10.549, 2.622, 12.204], [8.072, 8.752, 7.737], [1.373, 1.804, 11.775], [10.487, 6.252, 10.321], [1.938, 3.24, 6.787], [7.221, 0.179, 9.173], [6.165, 5.745, 12.49], [9.213, 5.401, 9.828], [1.843, 8.073, 8.261], [3.144, 2.26, 6.307], [7.666, 6.383, 12.216], [1.388, 6.0, 6.262], [6.024, 2.128, 10.51], [4.971, 0.527, 5.555], [8.69, 5.912, 13.344], [1.742, 9.541, 5.362], [9.396, 3.812, 10.159], [8.966, 5.626, 8.256], [7.961, 5.919, 10.681], [7.704, 3.624, 15.896], [0.643, 9.047, 7.72], [0.4, 2.81, 6.483], [1.15, 0.672, 9.198], [2.182, 4.626, 6.024], [4.875, 8.221, 12.223], [8.132, 3.523, 12.541], [7.006, 9.18, 5.309], [5.868, 2.868, 5.999], [1.496, 6.551, 7.793], [10.315, 5.756, 5.964], [1.456, 7.79, 13.698], [6.257, 8.386, 9.877], [8.16, 8.385, 6.143], [7.087, 0.855, 10.611], [8.504, 1.447, 11.035], [10.125, 0.452, 6.092], [8.85, 5.644, 6.633], [2.476, 0.446, 8.501], [0.329, 9.528, 6.182], [1.944, 7.969, 9.861], [4.987, 1.571, 8.058], [2.306, 2.809, 10.897], [2.902, 7.447, 14.49], [9.874, 1.693, 7.064], [0.902, 0.603, 10.765], [6.44, 10.332, 11.668], [2.157, 7.042, 5.284], [7.492, 7.995, 12.183], [6.208, 8.719, 11.498], [1.614, 6.951, 12.288], [0.151, 0.624, 15.199], [5.635, 9.435, 7.474], [4.702, 1.822, 6.466], [6.578, 3.609, 8.36], [3.113, 8.473, 7.337], [1.491, 6.642, 10.724], [2.14, 1.194, 12.996], [1.97, 3.516, 8.372], [2.695, 3.894, 9.774], [10.328, 1.296, 8.548], [8.047, 4.34, 6.169], [5.434, 2.737, 9.096], [7.188, 3.207, 6.891], [5.518, 9.542, 5.861], [3.739, 2.011, 21.072], [0.238, 0.54, 22.465], [1.918, 6.705, 16.348], [7.234, 2.01, 21.076], [5.483, 4.498, 22.841], [5.489, 6.939, 22.892], [5.423, 8.412, 19.346], [5.49, 9.747, 22.838], [9.155, 3.88, 15.122], [5.677, 0.588, 18.84], [6.63, 3.842, 14.672], [4.1, 9.873, 18.597], [3.474, 2.906, 17.104], [0.254, 4.448, 18.644], [0.235, 4.538, 20.884], [0.233, 7.262, 21.079], [0.243, 9.789, 20.88], [8.684, 3.429, 19.194], [1.991, 9.744, 22.836], [5.309, 7.269, 17.058], [3.736, 4.539, 20.886], [3.744, 4.276, 18.615], [0.236, 2.013, 21.078], [7.307, 5.316, 18.899], [5.24, 5.769, 18.486], [3.736, 7.259, 21.082], [8.984, 4.498, 22.84], [9.251, 5.905, 18.683], [7.24, 7.258, 21.073], [1.491, 1.444, 16.727], [4.651, 6.799, 13.63], [1.976, 3.41, 19.282], [1.99, 1.686, 22.888], [3.739, 0.54, 22.463], [3.399, 3.716, 15.293], [8.982, 6.942, 22.899], [2.659, 0.588, 15.264], [5.58, 9.273, 17.096], [5.627, 3.382, 19.2], [3.742, 9.784, 20.881], [7.237, 5.792, 22.468], [8.985, 3.128, 21.367], [7.484, 4.828, 16.946], [1.22, 9.316, 13.494], [0.514, 7.069, 14.81], [4.364, 2.292, 14.012], [7.235, 0.542, 22.467], [8.986, 8.378, 21.364], [10.467, 0.35, 17.535], [1.984, 4.494, 22.84], [8.99, 9.751, 22.832], [7.23, 7.274, 17.842], [7.172, 2.019, 18.604], [1.986, 8.375, 21.364], [8.293, 0.497, 18.734], [7.448, 2.236, 16.635], [0.614, 7.992, 17.324], [5.484, 1.691, 22.894], [5.485, 3.13, 21.366], [5.489, 8.376, 21.365], [1.98, 6.937, 22.894], [7.237, 9.788, 20.883], [0.232, 5.79, 22.47], [7.174, 9.384, 18.569], [0.385, 5.359, 16.683], [1.987, 3.128, 21.364], [3.733, 5.79, 22.472], [2.168, 5.848, 18.524], [8.984, 1.691, 22.894], [7.237, 4.536, 20.885], [0.323, 9.428, 18.778], [2.42, 0.34, 18.152], [5.779, 7.038, 15.132], [8.737, 9.195, 16.464], [9.738, 10.408, 16.214], [3.383, 7.872, 17.453], [1.525, 3.443, 15.122], [8.715, 4.445, 13.716], [9.166, 7.148, 16.681], [10.68, 3.906, 15.901], [9.068, 8.56, 19.226], [1.317, 0.123, 14.3], [2.091, 8.52, 19.367], [0.21, 3.008, 17.238], [3.254, 1.215, 14.042], [2.439, 5.38, 10.326], [4.053, 4.842, 13.566], [3.589, 5.452, 16.289], [5.675, 3.559, 12.85], [2.676, 7.274, 18.738]]}, "run_times": ["melt and quench of 2 cells with the learned potential PET-MAD, 64 runs (162 atoms): 1,854 to 4,591 s each on 4 vCPUs (AMD EPYC, Intel Xeon).", "r²SCAN relaxation, 128 runs (162 atoms): 320 to 6,192 s each on 16 vCPUs (AMD EPYC, Intel Xeon).", "HSE06 single point, 4 runs (162 atoms): 455 to 1,738 s each on 16 vCPUs (AMD EPYC, Intel Xeon)."]}